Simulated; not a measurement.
{"formula": "TlRhNpSe3", "space_group": "Cmcm", "property": "magnetic ground state among collinear orders", "method": {"name": "r²SCAN+rVV10", "program": "dft", "known_error": "On compounds of Ce, Yb and the actinides in our tests, it told rightly whether a magnet has a net moment or is an antiferromagnet in 29 of 41, and gave moments to 30 of 43 that have no magnetic order."}, "notes": ["The moments are spins alone, and a site's is that within a sphere whose radius is about 0.4 of its atom's shortest bond.", "A label such as Se2 counts that element's sites, in the structure's order.", "The values with spin–orbit coupling rest on a further run, with no atom moved and the spins started along c. All the others leave it out. A small change in an actinide's spin doesn't show that the coupling matters little.", "A partly filled 5f shell has several states in r²SCAN, and a calculation can end in one that is up to 0.1 eV per atom above the lowest, with another gap and another ranking of the magnetic orders.", "The moments on neptunium are the spins alone, without the orbital moment, which opposes the spin and is usually as large or larger. The real moments on neptunium, and their order, may be quite different, or they may vanish.", "r²SCAN puts the filled 5f levels of neptunium too high and the empty ones too low, which can close a gap.", "r²SCAN+rVV10 can give a metal moments that are too large, or that the real one lacks, and can choose the wrong order."], "caution": "Some of these results are doubtful; see the notes after them.", "structure": {"cell": {"a": 3.912, "b": 13.996, "c": 10.941}, "sites": [["Tl", "4c", 0, 0.2513, 0.25], ["Rh", "4c", 0, 0.5623, 0.25], ["Np", "4a", 0, 0, 0], ["Se", "4c", 0, 0.9557, 0.25], ["Se", "8f", 0, 0.3592, 0.5448]], "relaxed_in": "r²SCAN+rVV10", "starting_structure": "a calculated one from the Alexandria database"}, "values": {"magnetic_order": "antiferromagnetic", "kind_of_order_is_decided_in_this_method": true, "net_moment_μB_per_formula_unit": 0.0, "site_moments_μB": {"Np": [3.25, -3.25], "Se2": [0.08, -0.08]}, "with_spin_orbit": {"sizes_of_spin_moments_μB": {"Np": 3.01}, "net_spin_moment_μB_per_formula_unit": 0.09}, "without_it_on_the_same_k_points": {"sizes_of_spin_moments_μB": {"Np": 3.17}, "net_spin_moment_μB_per_formula_unit": 0.06}, "list_of_orders": [{"order": "spins opposed in none of the Np–Np pairs at 3.89 Å, all at 5.44 Å and all at 7.29 Å", "energy_meV_per_magnetic_atom": -6.6}, {"order": "spins opposed in none of the Np–Np pairs at 3.89 Å, half at 5.44 Å and all at 7.29 Å", "energy_meV_per_magnetic_atom": -4.2}, {"order": "the ground state's order (spins opposed in none of the Np–Np pairs at 3.89 Å, all at 5.44 Å and none at 7.29 Å)", "energy_meV_per_magnetic_atom": -4.2}, {"order": "spins opposed in none of the Np–Np pairs at 3.89 Å, half at 5.44 Å and none at 7.29 Å", "energy_meV_per_magnetic_atom": -3.2}, {"order": "parallel spins", "energy_meV_per_magnetic_atom": 0}]}, "ground_state": {"method": "r²SCAN+rVV10", "program": "dft", "energy_above_hull_meV_per_atom": 125}, "notes_on_the_results": {"notes": ["By their coarse meshes of k-points, the list's energies can be several meV off.", "Spins are parallel out to 3.91 Å, and opposed in all of the Np–Np pairs at 5.47 Å and in all at 6.73 Å. The spins form alternating (001) layers, 5.5 Å apart. The pairs that Se bridges at over 140° are Np–Se–Np at 5.47 Å (154°), all opposed.", "This is the lowest state found from 14 collinear starts. The list's distances and energies, per Np, are from rougher runs with fewer k-points, on the structure relaxed from parallel spins. With the two compared states relaxed and with the full k-points, this state lies 13.8 meV per Np below parallel spins. The order that is lowest in the list ends 9.2 meV per Np above this one. The list leaves out further states, from +0.3 up."]}}